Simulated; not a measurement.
{"step": "Ir(acac)(CO)2* → Ir(CO)2* + acac*", "covered_by": "NH*, 9 in the cell, or 5.6 a nm²", "abbreviations": {"acac": "acetylacetonate, C5H7O2"}, "face": "Ir(111)", "about": "Part of a network of reactions for the thermal atomic layer deposition of Ir on itself. The slab was cut from the crystal at rev-vdW-DF2's lattice (a = 3.859 Å), and is 11.1 Å thick, with its lowest 67% of atoms held. In rev-vdW-DF2's tests of this slab with Cl, CO and an adatom, a finer k-mesh than the energies' moved an energy of adsorption by up to 0.02 eV (1.0%), a wider cell (where the site was the same) by 0.05 eV (2.3%), and more held layers by 0.06 eV (2.9%), where the percentages are of those energies' mean size.", "method": "Plane-wave PAW DFT in our DFT code. rev-vdW-DF2 made the structures and vibrations, from starts that learned potentials proposed, and r²SCAN+rVV10, optB88-vdW and RPBE are single points on those structures. optB88-vdW is close kin to rev-vdW-DF2, so their agreement shows little. RPBE has no dispersion, so it binds large fragments too weakly, to the slab and to each other. A star marks what is adsorbed. Energies are electronic, with no zero-point energy unless they say so. PET-MAD ran with D3 dispersion. The slab is Ir150, with its lowest 100 atoms held, in a cell of 1.61 nm² by 30 Å, with a dipole correction. Its k-mesh is 2×2 shifted for structures and 3×3 shifted for energies, which are extrapolated from a Gaussian smearing of 0.2 eV. Each energy had a search for lower electronic states. rev-vdW-DF2's also tested for a magnet, and the other methods have spin only where it found one. In a bond or a structure the slab's atoms are marked (s) and the layer's (l), and z is from the slab's highest atom under the layer alone. Atoms count as bonded within 1.22 times the sum of their covalent radii plus 0.1 Å, and hollows of different stacking aren't told apart. Wavenumbers are with the slab held still, so by the reduced mass the stretch of a bond to one of its atoms is too low, by up to about half where that atom is much the lighter. The layer is held still too, so the stretch of a heavy atom's bond to one of its light atoms can be several times too low. The layer's copies are spectators, and whatever the equation names is added to them. Every structure has that same count, which stay whole on the slab but are arranged anew, and its energy is taken against the layer alone, as its own search arranged it, which needn't be the lowest way. What is added can squeeze the spectators into the rest of a small cell, which can cost more than on a wide face at this coverage. Only a metal atom that is added, bare or in a complex, may bond to spectators, and not if one of its ligands is their like. Any other bond to one counts as another species, and so as another step. Whether such a layer would form, or last at a process's temperature, isn't tested here. Each reactant and product is at its lowest found, in a cell of its own with the whole layer. But Ir(acac)(CO)2* was sought by landing the free molecule, so a lower form may lie behind a barrier. A path may pass through such a form, and the values still count from the given one.", "the_layer_alone_in_rev-vdW-DF2": {"copies_by_their_bonds": {"N to 3 Ir": 9}}, "search": "The learned potential PET-MAD began 32 scans, tried tops in 96 further arrangements of the spectators, and refined the lowest. Another search began from a low pose of Ir(acac)(CO)2* that DFT had relaxed. DFT tried only the lowest few paths, and a lower one may exist. Moves between sites, of the spectators too, are taken to be faster than the step.", "known_errors": ["Against 15 barriers of small molecules on Ru, Rh, Ir and NiAl, derived from measurements (three are those of functionals that match molecular beams, one of them RPBE), the mean absolute error was 0.41 eV (46% of the mean size) in rev-vdW-DF2, 0.50 (55%) in r²SCAN+rVV10, 0.35 (39%) in optB88-vdW and 0.16 (18%) in RPBE. On average rev-vdW-DF2 put the 7 from the gas 0.56 eV (77%) too low, the 5 splittings on the surface 0.29 eV (31%) too low and the 3 recombinations 0.28 eV (22%) too high. In rev-vdW-DF2, 29 differences between them of over 0.2 eV (0.87 on average) were 58% off, and 86% had the right sign. So rev-vdW-DF2 missed our pass mark (0.2 eV and 25%, with differences under 50% off and 85% right in sign). RPBE met it. Trends between faces are barely tested. No measured case had a halogen, a precursor or a large ligand, or was on Mo or a silicide.", "In all 26 whole reactions that were checked against tabulated enthalpies (of metal halides, carbonyls and RuO₄), all four methods put the way from the gaseous precursor to the film too far uphill, by a mean 1.6 to 1.9 eV a molecule (47% to 57% of the mean size). Their spread doesn't show this error, and how it's shared among the steps is unknown.", "That check is of clean faces. Among spectators only two values were checked, water's binding among O on Ru and CO's barrier to burning among O on Rh (with 0.44 of a layer, against the measured 0.5), and the mean absolute error was 0.18 eV (20% of the mean size) in rev-vdW-DF2, 0.33 (37%) in r²SCAN+rVV10, 0.18 (21%) in optB88-vdW and 0.27 (30%) in RPBE. These are too few for a pass.", "A lower arrangement may exist. A fragment that is no step's reactant has seldom had such a start.", "Of 161 random states and tops on covered faces, a search twice as long from another seed found one lower by over 0.1 eV for 29 (18%), by 1.12 eV at most, and only a higher one for 25. It found one for 1 of the 2 that had none.", "In 14 random cases with no spin in the narrower cells, VASP's r²SCAN+rVV10 gave the saddles' heights over their two ends within 0.008 eV of this program's on average (1.0% of their mean size), and 0.04 eV at worst."], "outcome": "The top is a saddle that was converged on DFT's forces, with a negative curvature along its mode. DFT relaxations from its two sides gave the structures before and after it. Those could stop at 0.05 eV/Å, so either may be a shelf and no true minimum. It's the highest point of a path of several stages, not all of which DFT followed.", "top_above_the_reactants_eV": {"covered": {"r²SCAN+rVV10": 1.84, "optB88-vdW": 1.96, "RPBE": 2.18}, "clean": {"rev-vdW-DF2": 1.16, "r²SCAN+rVV10": 1.17, "optB88-vdW": 1.21, "RPBE": 1.47}}, "top_above_the_free_molecule_eV": {"covered": {"r²SCAN+rVV10": -1.13, "optB88-vdW": -0.5, "RPBE": 2.09, "signs": "differ, but only by RPBE's"}, "clean": {"rev-vdW-DF2": -1.83, "r²SCAN+rVV10": -2.4, "optB88-vdW": -1.79, "RPBE": 0.5}}, "rise_of_the_top_from_the_clean_face_eV": {"r²SCAN+rVV10": 1.27, "optB88-vdW": 1.29, "RPBE": 1.59, "signs": "agree"}, "entrance": "PET-MAD pressed the molecule through the layer onto the slab and lifted it off in several ways, and DFT relaxed only the highest point of the lowest one or two, with the height of its centre held and springs that keep its bonds from stretching far, which can raise it. A point whose layer then moved by over 0.8 Å is passed over, so the easiest way in may be lower. It lay 3.1 Å from the slab, and at -0.62 eV against the free molecule in rev-vdW-DF2. So no clear barrier over the gas was seen, but the potential may hide one further in.", "rates": {"about": "By transition-state theory, at kT/h over the highest in free energy of the top and the two sides, with no tunnelling, diffusion or count of equivalent paths. Where two fragments meet, a constant is per site, and is to be multiplied by both coverages. The adsorbate's atoms vibrate harmonically on a rigid slab, with imaginary modes and those under 50 cm⁻¹ raised to that, which understates the entropy of what is loosely bound. They leave out the layer's own vibrations and the entropy of its arrangements. The products apart have no energy here, so no rise to them is counted.", "°C": [200, 300, 400], "forward": {"rev-vdW-DF2_zero_point_change_to_the_top_eV": -0.09, "rev-vdW-DF2_prefactor_over_the_top_at_300_°C_per_s": "1.6e+13", "log10_rate_constant_per_s": {"rev-vdW-DF2": [-5.9, -2.5, -0.1], "r²SCAN+rVV10": [-5.5, -2.2, 0.2], "optB88-vdW": [-6.8, -3.2, -0.7], "RPBE": [-9.1, -5.2, -2.4], "range": [3.6, 3.0, 2.6], "range_without_RPBE": [1.3, 1.0, 0.9]}}, "from_the_gas": {"about": "Of an ideal gas that is trapped at every collision, and then either leaves or takes this step, on 15 sites a nm². It assumes a free way to where the path begins, which may be a ready hole in the layer, so the real chance may be orders of magnitude lower.", "collisions_per_site_and_s_at_10_Pa": [4300.0, 3900.0, 3600.0], "log10_chance_per_collision_if_the_way_in_is_free": {"rev-vdW-DF2": [-0.5, -1.3, -2.0], "r²SCAN+rVV10": [0.0, 0.0, 0.0], "optB88-vdW": [-0.6, -1.5, -2.1], "RPBE": [-28.1, -24.2, -21.4], "range": [28.1, 24.2, 21.4], "range_without_RPBE": [0.6, 1.5, 2.1]}}}, "in_rev-vdW-DF2": {"apart": {"Ir(acac)(CO)2*": "Ir to 3 Ir; C to 1 Ir (×2)"}, "along_the_path": {"before": {"eV_against_the_top_on_the_structures_mesh": -0.09, "parting_Ir1–O7_Å": 2.12, "bonded": "Ir to 2 Ir; C to 1 Ir (×2); O to 1 Ir (×2)"}, "top": {"eV_against_the_top_on_the_structures_mesh": 0.0, "parting_Ir1–O7_Å": 2.42, "bonded": "Ir to 3 Ir; C to 1 Ir (×2); O to 1 Ir (×2)"}, "after": {"eV_against_the_top_on_the_structures_mesh": -0.66, "parting_Ir1–O7_Å": 3.2, "bonded": "Ir to 3 Ir; C to 1 Ir (×2); O to 1 Ir (×2)"}}, "at_the_top": {"bonds_to_the_slab_Å": {"Ir1–Ir(s)": [2.67, 2.7, 3.0], "C6–Ir(s)": [2.2], "O7–Ir(s)": [2.06], "C8–Ir(s)": [2.1], "O15–Ir(s)": [2.17]}, "own_bonds_Å": {"C2–C6": 1.52, "C6–O7": 1.39, "C6–C8": 1.55, "C8–C10": 1.49, "C10–C11": 1.5, "C10–O15": 1.25, "Ir1–C16": 1.81, "C16–O17": 1.17, "Ir1–C18": 1.86, "C18–O19": 1.17}, "bader_charge_e": -0.8, "bader_charges_e": {"Ir1": 0.47, "C2": 0.03, "C6": 0.45, "O7": -1.01, "C8": -0.11, "C10": 0.86, "C11": 0.01, "O15": -1.07, "C16": 0.89, "O17": -1.15, "C18": 0.89, "O19": -1.15}, "work_function_eV": {"the_layer_alone": 3.59, "with_it": 3.7}, "wavenumbers_cm-1": "37i 34 46 49 63 71 90 99 108 121 147 154 204 210 235 258 278 337 370 378 392 415 443 489 500 530 553 567 614 671 765 850 878 939 973 990 1008 1080 1093 1158 1254 1324 1331 1398 1408 1414 1428 1523 1882 1928 2894 2937 2943 2977 2994 3013 3048", "to_the_nearest_spectators_Å": ["O17–H(l) 2.47", "O19–H(l) 2.62", "H5–H(l) 2.67"], "structure_Å": "Ir1 0.00 0.00 2.09; C2 -4.36 0.98 2.98; H3 -3.85 1.11 3.96; H4 -5.31 1.52 3.00; H5 -4.55 -0.10 2.84; C6 -3.48 1.49 1.85; O7 -2.27 0.79 1.80; C8 -3.17 3.01 1.85; H9 -4.00 3.55 2.34; C10 -1.89 3.33 2.54; C11 -1.93 3.64 4.01; H12 -2.47 2.85 4.55; H13 -2.51 4.57 4.16; H14 -0.92 3.76 4.41; O15 -0.76 3.37 1.99; C16 1.67 0.02 2.81; O17 2.73 -0.06 3.30; C18 -0.77 -1.25 3.24; O19 -1.16 -2.17 3.86; Ir(s) -0.30 -1.34 -0.23; Ir(s) -1.71 0.95 -0.18; Ir(s) 1.00 0.98 -0.18; Ir(s) -4.37 1.07 -0.11; Ir(s) -3.10 3.41 -0.21; Ir(s) -0.40 3.36 -0.15; H(l) 3.70 -2.01 2.14; H(l) -3.06 -2.81 2.18; H(l) -7.10 -0.50 2.17"}}, "run_times": ["a search for a fragment's layers with the learned potential PET-MAD (200 atoms): 5,851 s on 16 vCPUs (AMD EPYC).", "anneals by molecular dynamics, and relaxations with a learned potential, and not DFT (168 atoms): 184 s on one shared H100.", "relaxations with a learned potential, and not DFT (168 atoms): 2 s on one shared H100.", "rev-vdW-DF2 relaxation of a slab in our DFT code, 5 runs (168 atoms): 200 to 295 s each on 16 vCPUs (AMD EPYC).", "a run of our DFT code that needed more memory, 3 runs (168 to 187 atoms): 270 to 357 s each on 16 vCPUs (AMD EPYC).", "rev-vdW-DF2 single point on a slab in our DFT code, with a search for lower electronic states, 3 runs (168 to 187 atoms): 710 to 1,170 s each on 32 vCPUs (AMD EPYC).", "a search for a fragment's poses with the learned potential PET-MAD (169 atoms): 3,458 s on 16 vCPUs (AMD EPYC).", "a search for a step's saddles with the learned potential PET-MAD, 4 runs (169 to 187 atoms): 4,315 to 7,459 s each on 16 vCPUs (AMD EPYC, Intel Xeon).", "a search for a fragment's poses among spectators with the learned potential PET-MAD (187 atoms): 2,451 s on 16 vCPUs (AMD EPYC).", "rev-vdW-DF2 search for a saddle and its ends in our DFT code, with the learned potential PET-MAD choosing the steps, 3 runs (187 atoms): 3,252 to 4,652 s each on 16 vCPUs (AMD EPYC, Intel Xeon).", "r²SCAN+rVV10 single point on a slab in our DFT code, with a search for lower electronic states, 2 runs (168 to 187 atoms): 834 to 847 s each on 16 vCPUs (AMD EPYC, Intel Xeon).", "optB88-vdW single point on a slab in our DFT code, with a search for lower electronic states, 2 runs (168 to 187 atoms): 304 to 363 s each on 16 vCPUs (AMD EPYC).", "RPBE single point on a slab in our DFT code, with a search for lower electronic states, 2 runs (168 to 187 atoms): 168 to 265 s each on 16 vCPUs (AMD EPYC).", "rev-vdW-DF2 single point on a slab in our DFT code, with a search for lower electronic states (168 atoms): 190 s on 16 vCPUs (Intel Xeon).", "rev-vdW-DF2 force constants of an adsorbate by finite differences in our DFT code, 4 runs (187 atoms): 1,871 to 3,588 s each on 16 vCPUs (AMD EPYC, Intel Xeon)."]}